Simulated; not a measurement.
{"step": "BH2* → BH* + H*", "face": "Rh(211)", "about": "Part of a network of reactions for the thermal atomic layer deposition of Rh on itself. The slab was cut from the crystal at rev-vdW-DF2's lattice (a = 3.811 Å), and is 8.4 Å thick, with its lowest 50% of atoms held. It has (111) terraces three atoms wide, between (100) steps. In rev-vdW-DF2's tests of this slab with Cl, CO and an adatom, a finer k-mesh than the energies' moved an energy of adsorption by up to 0.02 eV (1.3%), a wider cell (where the site was the same) by 0.006 eV (0.4%), and more held layers by 0.03 eV (1.7%), where the percentages are of those energies' mean size. The clean slab has no moment in rev-vdW-DF2, but r²SCAN+rVV10 has a magnetic state that is 2 meV an atom lower, which isn't used.", "method": "Plane-wave PAW DFT in our DFT code. rev-vdW-DF2 made the structures and vibrations, from starts that learned potentials proposed, and r²SCAN+rVV10, optB88-vdW and RPBE are single points on those structures. optB88-vdW is close kin to rev-vdW-DF2, so their agreement shows little, and RPBE has no dispersion, so it binds large fragments too weakly. A star marks what is adsorbed. Each fragment is alone in its cell on a clean face, where a film that grows is crowded and rough. Energies are electronic, with no zero-point energy unless they say so. The slab is Rh72, with its lowest 36 atoms held, in a cell of 1.07 nm² by 25 Å, with a dipole correction. Its k-mesh is 2×2 shifted for structures and 3×3 for energies, which are extrapolated from a Gaussian smearing of 0.2 eV. Each energy had a search for lower electronic states. rev-vdW-DF2's also tested for a magnet, and the other methods have spin only where it found one. Wavenumbers are with the slab held still, so by the reduced mass the stretch of a bond to one of its atoms is too low, by up to about half where that atom is much the lighter. Reactants and products are each at their lowest found, and apart, from runs that aren't among those timed here. Atoms count as bonded within 1.22 times the sum of their covalent radii plus 0.1 Å, and hollows of different stacking aren't told apart.", "search": "The learned potential PET-MAD began 18 scans and 40 guesses with the bonds half made, and refined the lowest, which it also tried at 24 other places. Another learned potential climbed from 32 copies of the lowest tops. DFT tried 4 of the lowest paths, and a lower one may exist. Moves between sites and conformers are taken to be faster than the step. One calculator jumped between all these structures, which is the likely cause of any warning on its trajectory's energy.", "known_errors": ["Against 15 barriers of small molecules on Ru, Rh, Ir and NiAl, derived from measurements (three are those of functionals that match molecular beams, one of them RPBE), the mean absolute error was 0.41 eV (46% of the mean size) in rev-vdW-DF2, 0.50 (55%) in r²SCAN+rVV10, 0.35 (39%) in optB88-vdW and 0.16 (18%) in RPBE. On average rev-vdW-DF2 put the 7 from the gas 0.56 eV (77%) too low, the 5 splittings on the surface 0.29 eV (31%) too low and the 3 recombinations 0.28 eV (22%) too high. In rev-vdW-DF2, 29 differences between them of over 0.2 eV (0.87 on average) were 58% off, and 86% had the right sign. So rev-vdW-DF2 missed our pass mark (0.2 eV and 25%, with differences under 50% off and 85% right in sign). RPBE met it. Trends between faces are barely tested. No measured case had a halogen, a precursor or a large ligand, or was on Mo or a silicide.", "A random 162 steps were searched again on PET-MAD alone, about three times as hard and from another seed. In rev-vdW-DF2 its top was over 0.1 eV lower (about 14% of a typical barrier) in 24, and that much higher in 11. Only 10 of the lower ones were converged saddles that lead to the products, and those were at most 0.5 eV lower.", "As a test of the program alone, VASP made r²SCAN+rVV10 single points on the same structures for 1099 steps of smaller fragments without spin. Its barriers differed from our DFT code's by a mean 0.004 eV (0.6% of their mean size), and by at most 0.03."], "outcome": "The top is a saddle that was converged on DFT's forces, with a negative curvature along its mode. DFT relaxations from its two sides gave the structures before and after it. Those could stop at 0.05 eV/Å, so either may be a shelf and no true minimum.", "top_above_the_reactants_eV": {"rev-vdW-DF2": 0.03, "r²SCAN+rVV10": 0.01, "optB88-vdW": 0.02, "RPBE": 0.01, "range": "0.02 eV, of values near zero (0.02 eV without RPBE)"}, "reaction_energy_eV": {"rev-vdW-DF2": -0.38, "r²SCAN+rVV10": -0.53, "optB88-vdW": -0.31, "RPBE": -0.35, "range": "0.22 eV, 56% of their mean size (0.22 eV without RPBE)", "signs": "agree"}, "rates": {"about": "By transition-state theory, at kT/h over the highest in free energy of the top and the two sides, with no tunnelling, diffusion or count of equivalent paths. Where two fragments meet, a constant is per site, and is to be multiplied by both coverages. The adsorbate's atoms vibrate harmonically on a rigid slab, with imaginary modes and those under 50 cm⁻¹ raised to that, which understates the entropy of what is loosely bound.", "°C": [200, 300, 400], "forward": {"rev-vdW-DF2_zero_point_change_to_the_top_eV": -0.01, "rev-vdW-DF2_prefactor_over_the_top_at_300_°C_per_s": "8.4e+12", "log10_rate_constant_per_s": {"rev-vdW-DF2": [12.7, 12.8, 12.8], "r²SCAN+rVV10": [12.9, 12.9, 13.0], "optB88-vdW": [12.8, 12.8, 12.9], "RPBE": [12.8, 12.9, 12.9], "range": [0.2, 0.1, 0.2], "range_without_RPBE": [0.2, 0.1, 0.2]}}, "backward": {"rev-vdW-DF2_zero_point_change_to_the_top_eV": 0.03, "rev-vdW-DF2_prefactor_over_the_top_at_300_°C_per_s": "7.5e+12", "log10_rate_constant_per_s": {"rev-vdW-DF2": [8.2, 9.1, 9.7], "r²SCAN+rVV10": [6.8, 7.9, 8.7], "optB88-vdW": [9.0, 9.7, 10.2], "RPBE": [8.7, 9.5, 10.0], "range": [2.2, 1.8, 1.5], "range_without_RPBE": [2.2, 1.8, 1.5]}}}, "in_rev-vdW-DF2": {"apart": {"BH2*": "B to 5 Rh; H to 2 Rh; H to 1 Rh", "BH*": "B to 5 Rh; H to 2 Rh", "H*": "H to 2 Rh"}, "along_the_path": {"before": {"eV_against_the_top_on_the_structures_mesh": -0.02, "parting_B1–H3_Å": 1.37, "bonded": "B to 5 Rh; H to 1 Rh; H to 2 Rh"}, "top": {"eV_against_the_top_on_the_structures_mesh": 0.0, "parting_B1–H3_Å": 1.61, "bonded": "B to 4 Rh; H to 2 Rh"}, "after": {"eV_against_the_top_on_the_structures_mesh": -0.28, "parting_B1–H3_Å": 2.84, "bonded": "B to 4 Rh; H to 3 Rh"}}, "at_the_top": {"bonds_to_the_slab_Å": {"B1–Rh(s)": [2.15, 2.15, 2.3, 2.3], "H3–Rh(s)": [1.79, 1.79]}, "own_bonds_Å": {"B1–H2": 1.22}, "bader_charge_e": -0.01, "bader_charges_e": {"B1": 0.7, "H2": -0.54, "H3": -0.17}, "work_function_eV": {"clean": 5.15, "with_it": 5.21}, "d_band_centre_of_the_bonded_atoms_when_clean_eV": -1.73, "largest_move_of_a_slab_atom_Å": 0.06, "wavenumbers_cm-1": "246i 297 320 417 565 721 877 1295 2360", "structure_Å": "B1 0.00 0.00 0.27; H2 0.47 0.58 1.24; H3 -0.87 -1.06 1.13; Rh(s) -0.80 1.16 -1.36; Rh(s) 1.29 -0.56 -1.36; Rh(s) -2.21 -0.58 0.05; Rh(s) -0.12 -2.28 0.05"}}, "run_times": ["a search for a fragment's poses with the learned potential PET-MAD (75 atoms): 155 s on 16 vCPUs (AMD EPYC).", "a search for a step's saddles with the learned potential PET-MAD (75 atoms): 900 s on 16 vCPUs (Intel Xeon).", "rev-vdW-DF2 search for a saddle and its ends in our DFT code, with the learned potential PET-MAD choosing the steps, 2 runs (75 atoms): 422 to 925 s each on 16 vCPUs (AMD EPYC).", "rev-vdW-DF2 relaxation of a slab in our DFT code (72 atoms): 34 s on 16 vCPUs (AMD EPYC).", "rev-vdW-DF2 single point on a slab in our DFT code, with a search for lower electronic states, 3 runs (72 to 75 atoms): 25 to 366 s each on 16 vCPUs (AMD EPYC).", "r²SCAN+rVV10 single point on a slab in our DFT code, with a search for lower electronic states, 2 runs (72 to 75 atoms): 122 to 142 s each on 16 vCPUs (AMD EPYC).", "optB88-vdW single point on a slab in our DFT code, with a search for lower electronic states, 2 runs (72 to 75 atoms): 38 to 53 s each on 16 vCPUs (AMD EPYC).", "RPBE single point on a slab in our DFT code, with a search for lower electronic states, 2 runs (72 to 75 atoms): 29 to 102 s each on 16 vCPUs (AMD EPYC, Intel Xeon).", "searches for saddles and their ends with a learned potential, and not DFT (75 atoms): 23 s on one shared H100.", "rev-vdW-DF2 force constants of an adsorbate by finite differences in our DFT code (75 atoms): 928 s on 16 vCPUs (Intel Xeon)."]}